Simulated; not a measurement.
{"formula": "Ba3CaMg8", "space_group": "R3m", "property": "relaxed structure and formation energy", "method": {"name": "r²SCAN", "program": "dft", "known_error": "On alloys and other crystals with few anions or none in our tests, it missed measured formation enthalpies by 0.05 eV per atom and volumes by 1.5% on average. Its competing phases and elements may have used any of our builds. Put on one zero, their energies agreed within 0.13 meV per atom in nine of ten, but about one magnetic run in fifty ended in another state."}, "notes": ["A learned potential took the relaxation's first steps, and DFT finished it. No distortion of lower symmetry was looked for, except any that an order of spins or orbitals brings, so the crystal may be unstable against one.", "The hull is built from a list of measured and predicted phases of these elements, in the same method. Most of those were relaxed by a learned potential and then loosely by DFT, which in a few left the potential's cell as it was.", "The states at the Fermi level are averaged over about 0.1 eV.", "A label such as Ba1 counts that element's sites, in the structure's order.", "The formation energy is relative to bcc Ba, fcc Ca and hcp Mg.", "Our list of phases has no other structure of this formula, so none was compared."], "values": {"formation_energy_eV_per_atom": -0.087, "energy_above_hull_meV_per_atom": 19, "cohesive_energy_eV_per_atom": 1.91, "band_gap_eV": 0.0, "states_at_fermi_level_per_eV_per_atom": 0.99, "unenhanced_sommerfeld_coefficient_mJ_per_K2_per_mol_of_atoms": 2.34, "density_g_per_cm3": 2.74, "volume_Å3_per_atom": 32.67, "magnetic_order": "none", "dimensions_of_bonding": 3, "is_polar": true, "nearest_neighbours_Å": {"Mg–Mg": 3.2, "Ba–Mg": 3.75, "Ca–Mg": 3.75}, "neighbours": {"Ba1": "12 Mg (3 at 3.75, 6 at 3.80 and 3 at 3.82 Å), 3 Ca at 3.99 Å and 1 Ba at 4.01 Å", "Ba2": "12 Mg (3 at 3.83, 6 at 3.86 and 3 at 3.88 Å) and 4 Ba (3 at 4.00 and 1 at 4.01 Å)", "Ba3": "12 Mg (3 at 3.82, 6 at 3.84 and 3 at 3.91 Å), 1 Ca at 3.97 Å and 3 Ba at 4.00 Å", "Ca": "12 Mg (3 at 3.75, 6 at 3.79 and 3 at 3.82 Å) and 4 Ba (1 at 3.97 and 3 at 3.99 Å)", "Mg1": "6 Mg (3 at 3.20 and 3 at 3.25 Å), 3 Ca at 3.82 Å and 3 Ba at 3.82 Å [icosahedron]", "Mg2": "6 Mg (3 at 3.28 and 3 at 3.32 Å) and 6 Ba (3 at 3.82 and 3 at 3.83 Å) [icosahedron]", "Mg3": "6 Mg (1 at 3.20, 2 at 3.24 and 3 at 3.28 Å), 4 Ba (1 at 3.75, 2 at 3.84 and 1 at 3.88 Å) and 2 Ca at 3.79 Å [icosahedron]", "Mg4": "6 Mg at 3.21 to 3.32 Å, 1 Ca at 3.75 Å and 5 Ba (2 at 3.80, 2 at 3.86 and 1 at 3.91 Å) [icosahedron]"}, "lowest_mixture_of_other_formulas": [{"formula": "BaMg2", "space_group": "P6_3/mmc", "share_of_atoms": 0.75, "formation_energy_eV_per_atom": -0.097, "structure_is_from": "the Materials Project"}, {"formula": "CaMg2", "space_group": "P6_3/mmc", "share_of_atoms": 0.25, "formation_energy_eV_per_atom": -0.131, "structure_is_from": "the Materials Project"}], "energy_above_that_mixture_meV_per_atom": 19}, "structure": {"cell": {"a": 6.519, "c": 31.957}, "sites": [["Ba", "3a", 0, 0, 0], ["Ba", "3a", 0, 0, 0.1255], ["Ba", "3a", 0, 0, 0.5013], ["Ca", "3a", 0, 0, 0.6256], ["Mg", "3a", 0, 0, 0.3122], ["Mg", "3a", 0, 0, 0.8139], ["Mg", "9b", 0.1656, 0.8344, 0.8981], ["Mg", "9b", 0.1691, 0.8309, 0.3944]], "relaxed_in": "r²SCAN", "before_relaxation": {"source": "a calculated one from the Alexandria database", "space_group": "R3m", "cell": {"a": 6.514, "c": 31.994}, "sites": [["Ba", "3a", 0, 0, 0], ["Ba", "3a", 0, 0, 0.1262], ["Ba", "3a", 0, 0, 0.5031], ["Ca", "3a", 0, 0, 0.6266], ["Mg", "3a", 0, 0, 0.3132], ["Mg", "3a", 0, 0, 0.8144], ["Mg", "9b", 0.1656, 0.8344, 0.899], ["Mg", "9b", 0.1685, 0.8315, 0.3953]]}}, "notes_on_the_results": {"notes": ["The relaxed crystal is itself among the listed phases, one from Alexandria.", "No lower state came from starting with parallel or opposed spins. The first, coarse run had moments, which died in the relaxation."]}, "run_times": {"relaxation_and_ground_state": ["The learned potential PET-MAD, first guess at the structure, which DFT may not use (12 atoms): 15 s on 4 vCPUs (AMD EPYC).", "r²SCAN single point, 9 runs (12 atoms): from 17 s (108 k-points, light settings) to 53 s (108 k-points, spin-polarised, light settings) on 4 vCPUs, summing to 5.7 min.", "r²SCAN single point, 2 runs (24 atoms, 64 k-points, spin-polarised, light settings): 15 s each on 16 vCPUs (AMD EPYC).", "r²SCAN relaxation, 2 runs (12 atoms, 108 k-points, spin-polarised, 4 steps): 20 to 26 s each on 16 vCPUs (AMD EPYC).", "r²SCAN single point with band energies (12 atoms, 108 k-points, bands at 68 k-points): 12 s on 16 vCPUs (AMD EPYC).", "Together these used 47 vCPU-minutes."]}}